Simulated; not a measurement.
{"formula": "KGeSe3", "space_group": "P-1", "property": "refractive index and optical absorption", "method": {"name": "r²SCAN+rVV10 by independent particles, moved to HSE06's gap, without excitons, local fields, phonons or spin–orbit coupling", "program": "dft", "known_error": "In our tests on 54 crystals with direct gaps over 1.2 eV, it missed the refractive index measured below the gap by 3% on average, while Abbe numbers were about a quarter too high, and absorption near the edge was often only half the measured."}, "notes": ["Local fields, which are strong in a molecule or a molecular ion, would lower the index most along its bonds, and can halve the birefringence.", "The onsets share the error of HSE06's gap. In our tests on 150 semiconductors to which it gave 1 to 4 eV, HSE06 missed the measured gap by 0.3 eV on average, and was up to about 1 eV too narrow in ionic ones.", "Coordinates of k are in the reciprocal axes of the conventional cell.", "The remaining notes are on the crystal's structure and ground state.", "The gap in r²SCAN+rVV10 is typically 20 to 30% too narrow, by our tests."], "values": {"refractive_index_at_long_wavelengths": 2.54, "electronic_permittivity": 6.47, "refractive_index_at_589_nm": 2.91, "refractive_index_at_589_nm_by_polarisation": {"at 7° from c": 2.56, "at 19° from b": 2.7, "at 43° from a": 3.39}, "birefringence_at_long_wavelengths": 0.51, "birefringence_at_589_nm": 0.834, "abbe_number": null, "onset_of_direct_absorption_at_1_per_μm_eV": 2.36, "onset_above_band_gap_eV": 0.22, "onset_of_direct_absorption_at_10_per_μm_eV": 2.77, "direct_absorption_at_589_nm_per_μm": 0, "efficiency_of_an_ideal_solar_cell_0.5_μm_thick_by_direct_absorption_percent": 13.6}, "structure": {"cell": {"a": 6.819, "b": 7.328, "c": 7.141, "alpha": 105.04, "beta": 102.71, "gamma": 115.08}, "sites": [["K", "2i", 0.223, 0.3347, 0.1945], ["Ge", "2i", 0.1501, 0.8862, 0.438], ["Se", "2i", 0.2017, 0.6592, 0.6069], ["Se", "2i", 0.2606, 0.2306, 0.7011], ["Se", "2i", 0.2963, 0.8954, 0.1799]], "relaxed_in": "r²SCAN+rVV10", "starting_structure": "a calculated one from the Alexandria database"}, "ground_state": {"method": "r²SCAN+rVV10", "program": "dft", "energy_above_hull_meV_per_atom": 18, "magnetic_order": "none"}, "notes_on_the_results": {"notes": ["Every transition is moved up by 0.57 eV, which makes the least direct gap 2.33 eV, as in HSE06. The band gap in HSE06 is 2.15 eV, and without phonons nothing is absorbed between the two.", "The transition across r²SCAN+rVV10's least direct gap, at a point near k = (0.05, 0.14, −0.04), is weak: its Kane energy 2|p|²/m is 0.59 eV, as a mean over polarisations. The first transition at that point whose mean Kane energy is 1 eV or more lies 0.81 eV higher.", "Some polarisation reaches 1 per μm at 2.33 eV, and at 2.49 eV all of them do, a spread of 0.16 eV. The first polarisation lies at 25° from a and the last at 27° from b, 78° apart.", "Up to 9 eV, the mean ε₂, smoothed by 0.1 eV, has peaks of 11 at 3.3 eV, 7.3 at 6.3 eV and 7.9 at 7.2 eV.", "The mean index rises by 0.4769 from 656 to 486 nm, for an Abbe number of 4.0, which doesn't count, since the crystal absorbs at or near those wavelengths.", "Sunlight (AM1.5G) offers 11.6 mA/cm² above the band gap of 2.15 eV, of which a film 500 nm thick on a mirror, with no reflection at its front, absorbs 8.0 by direct transitions. With only the radiative loss of a perfect absorber with that gap, a film's efficiency would be 13.6%."]}, "run_times": {"this_property": ["HSE06 single point with band energies (10 atoms, 36 k-points, bands at 12 k-points): 20 s on 16 vCPUs (AMD EPYC).", "r²SCAN+rVV10 single point with independent-particle optics (10 atoms, 4×4×4 k-mesh, 123 bands, k·p interpolation between the k-points): 3.0 min on 4 vCPUs (Intel Xeon).", "r²SCAN+rVV10 single point with independent-particle optics (10 atoms, 4×4×4 k-mesh, 1 k-point for the optics, 19 empty bands): 99 s on 4 vCPUs (Intel Xeon).", "Together these used 24 vCPU-minutes."]}}